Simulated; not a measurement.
{"formula": "NpH2Br8", "space_group": "C2/m", "property": "electric field gradients and quadrupole couplings", "method": {"name": "r²SCAN+rVV10", "program": "dft", "known_error": "In our tests on 74 crystals, none a known magnet or with a U, 83 quadrupole couplings lay typically 10% from the measured ones, but small ones can be far off, and in four salts with nearly degenerate d orbitals Fe's Mössbauer splittings were mostly 1.6 to 3 times too large."}, "notes": ["The gradients are for atoms at rest. Vzz is the tensor's principal value of largest size. A coupling is the size of eQVzz/h, for the isotope's tabulated quadrupole moment Q (Stone, IAEA, INDC(NDS)-0833, 2021). A site's number counts its element's sites in the structure's order.", "Spin–orbit coupling is left out, which can move the gradients at and beside Np. In our tests it moved some heavy elements' by next to nothing, and Bi's in Bi₂Se₃ by over half.", "The gradients are those of the magnetic state, whose order, uneven filling of the orbitals or slight distortion can give a site a gradient or an asymmetry that the structure's symmetry forbids. Where it makes a site's atoms differ, the largest is given. An NQR line leaves out the hyperfine field of that order, which would split it.", "Our tests had no ²H.", "The remaining notes are on the crystal's structure and ground state.", "A partly filled 5f shell has several states in r²SCAN, and a calculation can end in one that is up to 0.1 eV per atom above the lowest, with another gap and another ranking of the magnetic orders.", "The ground state's moments on neptunium are the spins alone, without the orbital moments that spin–orbit coupling brings. The real moments on neptunium, and their order, may be quite different, or they may vanish.", "r²SCAN puts the filled 5f levels of neptunium too high and the empty ones too low, so the real gap may be much wider than r²SCAN's, as it was by 1.5 to 2 eV in our tests of three dioxides.", "r²SCAN+rVV10 can choose the wrong magnetic order, or give one to a crystal that really has none."], "caution": "The crystal's structure or ground state is in some doubt; see the notes after the results.", "values": {"sites": {"Np": {"Vzz_1e21_V_per_m2": null}, "H": {"Vzz_1e21_V_per_m2": 1.98, "asymmetry": 0.01, "isotope": "2H", "quadrupole_coupling_size_MHz": 0.137, "highest_NQR_line_MHz": 0.103}, "Br1": {"Vzz_1e21_V_per_m2": 16.0, "asymmetry": 0.09, "Vzz_axis": "towards a neighbouring Np", "isotope": "79Br", "quadrupole_coupling_size_MHz": 119, "highest_NQR_line_MHz": 59.8}, "Br2": {"Vzz_1e21_V_per_m2": 66.9, "asymmetry": 0.05, "Vzz_axis": "along a (towards a neighbouring H)", "isotope": "79Br", "quadrupole_coupling_size_MHz": 499, "highest_NQR_line_MHz": 250}, "Br3": {"Vzz_1e21_V_per_m2": 15.9, "asymmetry": 0.15, "Vzz_axis": "towards a neighbouring Np", "isotope": "79Br", "quadrupole_coupling_size_MHz": 119, "highest_NQR_line_MHz": 59.6}}}, "structure": {"cell": {"a": 13.36, "b": 7.797, "c": 6.321, "beta": 89.69}, "sites": [["Np", "2a", 0, 0, 0], ["H", "4i", 0.2374, 0, 0.2989], ["Br", "4i", 0.1625, 0, 0.769], ["Br", "4i", 0.3442, 0, 0.2903], ["Br", "8j", 0.0784, 0.2373, 0.2413]], "relaxed_in": "r²SCAN+rVV10", "starting_structure": "a calculated one from the Open Quantum Materials Database"}, "ground_state": {"method": "r²SCAN+rVV10", "program": "dft", "energy_above_hull_meV_per_atom": 46, "magnetic_order": "antiferromagnetic"}, "notes_on_the_results": {"notes": ["In 10²¹ V/m², Vzz comes out as +2.26 (asymmetry 0.37) at Np. That isn't given as a value, since the f shell may be partly filled, and this calculation can't be relied on for which of its orbitals are filled.", "By Löwdin's projections, Br1's p orbital along the axis of Vzz holds 1.58 electrons, and the two across it 1.76 each on average; Br2's p orbital along the axis of Vzz holds 1.30 electrons, and the two across it 1.97 each on average; Br3's p orbital along the axis of Vzz holds 1.58 electrons, and the two across it 1.76 each on average. These counts move charge from anions to cations, so they compare only between sites with like neighbours, and to about 0.03 electron. In our tests such counts followed large changes of a gradient, but not always those of about 10%.", "The remaining notes are on the crystal's structure and ground state.", "The crystal's relaxation moved far from the starting structure."]}, "run_times": {"this_property": ["r²SCAN+rVV10 single point with electric field gradients (22 atoms, 64 k-points, spin-polarised): 99 s on 16 vCPUs (Intel Xeon).", "r²SCAN+rVV10 single point (22 atoms, 64 k-points, spin-polarised): 98 s on 16 vCPUs (Intel Xeon).", "Together these used 53 vCPU-minutes."]}}